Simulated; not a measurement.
{"formula": "CsSrVSe4", "space_group": "P2_1/m", "property": "spin–orbit splittings at the band edges", "method": {"name": "r²SCAN with spin–orbit coupling", "program": "dft", "known_error": "In our tests on 11 semiconductors with no atom heavier than tellurium, r²SCAN's split-off energies were typically 5% under the measured ones (in Carrier and Wei, arXiv:cond-mat/0403409), while its gaps are usually too narrow, and its spin splittings have had only one test against measurement (Sakano et al., arXiv:1205.3005)."}, "notes": ["The bands, and so the gap, were made self-consistent with spin–orbit coupling, with no atom moved.", "The crystal has an inversion, which with time reversal keeps every level twofold, so no band's spins are split.", "Coordinates of k are in the reciprocal axes of the conventional cell.", "The remaining notes are on the crystal's structure and ground state.", "The gap in r²SCAN+rVV10 is typically 20 to 30% too narrow, by our tests."], "values": {"r²SCAN_gap_without_the_coupling_eV": 1.23, "r²SCAN_gap_with_the_coupling_eV": 1.22, "valence_top_at": "zone-boundary point k = (0.5, 0, −0.5)", "conduction_bottom_at": "Γ", "valence_spin_splitting_meV": 0, "valence_spin_splitting_coefficient_α_eV_Å": 0, "conduction_spin_splitting_meV": 0, "conduction_spin_splitting_coefficient_α_eV_Å": 0}, "structure": {"cell": {"a": 6.677, "b": 7.067, "c": 9.96, "beta": 110.24}, "sites": [["Cs", "2e", 0.1964, 0.25, 0.42], ["Sr", "2e", 0.2799, 0.25, 0.9661], ["V", "2e", 0.6824, 0.25, 0.8113], ["Se", "2e", 0.8723, 0.25, 0.0493], ["Se", "2e", 0.893, 0.25, 0.676], ["Se", "4f", 0.4625, 0.5058, 0.7616]], "relaxed_in": "r²SCAN+rVV10", "starting_structure": "a calculated one from the Alexandria database"}, "ground_state": {"method": "r²SCAN+rVV10", "program": "dft", "energy_above_hull_meV_per_atom": 0, "magnetic_order": "none"}, "notes_on_the_results": {"notes": ["Without the coupling, neither edge is a threefold level that lies clear of the other bands, so no split-off energy is given."]}, "run_times": {"this_property": ["r²SCAN single point, 2 runs (14 atoms): 14 s (24 k-points) and 38 s (90 k-points) on 4 vCPUs (Intel Xeon).", "r²SCAN single point with band energies, 2 runs (14 atoms, 24 k-points): 22 s (bands at 30 k-points) and 25 s (bands at 85 k-points) on 16 vCPUs (Intel Xeon).", "r²SCAN+SOC single point with band energies (14 atoms, 24 k-points, with a search for the band edges over many further k-points): 27 s on 16 vCPUs (Intel Xeon).", "Together these used 23 vCPU-minutes."]}}